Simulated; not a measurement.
{"formula": "BaSrZn2Si2", "space_group": "P-3m1", "property": "plasma frequency and Fermi velocity", "method": {"name": "r²SCAN", "program": "The DFT code and BoltzTraP2 26.3.1", "known_error": "In our tests on 28 metals, its plasma frequencies missed the measured ones by 13% in the median and were mostly too high, most of all in the magnets Fe and FeSn, at 1.7 and 2.6 times the measured."}, "notes": ["BoltzTraP2 interpolated the bands from 1103 irreducible k-points. The sums over the Fermi surface are at 300 K, without spin–orbit coupling. The plasma frequency is Drude's, unscreened. All electrons are taken to have one mean free path λ, which isn't calculated. Correlations that make electrons heavier are left out."], "structure": {"cell": {"a": 4.313, "c": 9.431}, "sites": [["Ba", "1a", 0, 0, 0], ["Sr", "1b", 0, 0, 0.5], ["Zn", "2d", "1/3", "2/3", 0.2631], ["Si", "2d", "1/3", "2/3", 0.7392]], "relaxed_in": "r²SCAN", "starting_structure": "a calculated one from the Open Quantum Materials Database"}, "values": {"plasma_frequency_eV": 2.01, "rms_fermi_velocity_1e5_m_per_s": 4.31, "resistivity_times_mean_free_path_1e-16_ohm_m2": 57.8, "lowest_plasma_frequency_eV": 1.02, "highest_plasma_frequency_eV": 2.35, "resistivity_times_mean_free_path_along_best_axis_1e-16_ohm_m2": 44.1, "resistivity_times_mean_free_path_along_worst_axis_1e-16_ohm_m2": 152}, "ground_state": {"method": "r²SCAN", "program": "dft", "energy_above_hull_meV_per_atom": 0, "magnetic_order": "none"}, "notes_on_the_results": {"notes": ["The plasma frequency is 2.35 eV in the ab plane and 1.02 along c, with a root mean square of 2.01. On their own k-mesh, these sums have 0.21 states per eV and atom at the Fermi level.", "The resistivity times λ is 44.1 × 10⁻¹⁶ Ω m² in the ab plane and 152 along c, with a harmonic mean of 57.8."]}, "run_times": {"this_property": ["r²SCAN single point with band energies, 2 runs (6 atoms, 405 k-points): 13 s (bands at 68 k-points) and 20 s (bands at 165 k-points) on 4 vCPUs (AMD EPYC).", "r²SCAN single point with band energies, 5 runs (6 atoms, 405 k-points): from 11 s (bands at 320 k-points) to 18 s (bands at 1,103 k-points) on 16 vCPUs (AMD EPYC), summing to 69 s.", "BoltzTraP2, band interpolation and Boltzmann transport, 4 runs (6 atoms, 6 bands): from 3 s (68 irreducible k-points) to 9 s (1,103 irreducible k-points) on 4 vCPUs (Intel Xeon), summing to 20 s.", "Together these used 22 vCPU-minutes."]}}